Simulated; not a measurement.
{"formula": "BaZrO3", "space_group": "R-3c", "property": "Seebeck coefficient against doping and temperature", "of": {"carriers": "electrons"}, "method": {"name": "Boltzmann equation at a constant relaxation time, on r²SCAN's bands with spin–orbit coupling", "program": "The DFT code and BoltzTraP2 26.3.1", "known_error": "In our only tests with gaps over 1 eV in r²SCAN, on three oxides and TiCoSb, whose gaps reach 2.2 eV, it fell short of all 14 measured coefficients, typically by a third."}, "notes": ["BoltzTraP2 interpolated the bands from 191 k-points that symmetry leaves distinct, and misses further points near the edges by about 1 meV.", "Each mass is that of one parabolic band with as many electrons and the same conductivity or Seebeck coefficient.", "The values without an axis are for grains of all orientations side by side.", "While one sign of carrier conducts, the coefficient depends on how the relaxation time changes with energy, and not on its length. The second set of values has scattering in proportion to the density of states, which in doped crystals missed measurements by more, nearly always falling short, and sometimes had the wrong sign.", "Doping only moves the Fermi level in the static crystal's bands, which is crude at 10²¹ per cm³. Phonon drag and polarons are left out, and whether the crystal can be so doped or so heated isn't calculated.", "The remaining notes are on the crystal's structure and ground state.", "The gap in r²SCAN is typically 20 to 30% too narrow, by our tests."], "values": {"net_doping_per_cm3": [1e+18, 1e+19, 1e+20, 1e+21], "seebeck_coefficient_microvolt_per_K": {"300 K": [-523, -328, -157, -51], "600 K": [-634, -437, -247, -98], "900 K": [-697, -499, -305, -136]}, "seebeck_coefficient_with_scattering_by_density_of_states_microvolt_per_K": {"300 K": [-448, -256, -101, -26], "600 K": [-559, -362, -180, -55], "900 K": [-623, -426, -236, -86]}, "seebeck_coefficient_by_axis_microvolt_per_K": {"a": {"300 K": [-523, -328, -157, -51], "600 K": [-634, -437, -247, -98], "900 K": [-697, -499, -305, -136]}, "c": {"300 K": [-523, -328, -157, -51], "600 K": [-634, -437, -247, -98], "900 K": [-697, -499, -305, -136]}}, "conductivity_over_relaxation_time_1e18_per_ohm_m_s": {"300 K": [0.047, 0.47, 4.6, 45], "600 K": [0.046, 0.46, 4.6, 44], "900 K": [0.045, 0.45, 4.5, 44]}, "conductivity_over_relaxation_time_by_axis_1e18_per_ohm_m_s": {"a": {"300 K": [0.047, 0.47, 4.6, 45], "600 K": [0.046, 0.46, 4.6, 44], "900 K": [0.045, 0.45, 4.5, 44]}, "c": {"300 K": [0.047, 0.47, 4.6, 45], "600 K": [0.046, 0.46, 4.6, 44], "900 K": [0.045, 0.45, 4.5, 44]}}, "fermi_level_above_the_conduction_band_bottom_eV": {"300 K": [-0.09, -0.02, 0.06, 0.25], "600 K": [-0.24, -0.12, 0.02, 0.23], "900 K": [-0.41, -0.23, -0.04, 0.21]}, "conductivity_mass_in_electron_masses": {"300 K": [0.6, 0.6, 0.61, 0.63], "600 K": [0.61, 0.61, 0.62, 0.64], "900 K": [0.63, 0.63, 0.63, 0.65]}, "seebeck_mass_in_electron_masses": {"300 K": [1.3, 1.3, 1.4, 1.7], "600 K": [1.5, 1.5, 1.5, 1.8], "900 K": [1.6, 1.6, 1.6, 1.8]}, "highest_power_factor_over_relaxation_time_1e10_W_per_m_K2_s": {"300 K": 13, "600 K": 43, "900 K": 81}, "doping_at_that_power_factor_per_cm3": {"300 K": 3e+20, "600 K": 1e+21, "900 K": 1e+21}, "seebeck_coefficient_at_that_power_factor_microvolt_per_K": {"300 K": -96, "600 K": -98, "900 K": -136}, "with_a_coefficient_of_at_least_100_microvolt_per_K": {"highest_power_factor_over_relaxation_time_1e10_W_per_m_K2_s": {"300 K": 13, "600 K": 43}, "doping_at_that_power_factor_per_cm3": {"300 K": 3e+20, "600 K": 9e+20}, "seebeck_coefficient_at_that_power_factor_microvolt_per_K": {"300 K": -102, "600 K": -102}}, "gap_of_these_bands_eV": 3.71}, "structure": {"cell": {"a": 5.947, "c": 14.564}, "sites": [["Ba", "6a", 0, 0, 0.25], ["Zr", "6b", 0, 0, 0], ["O", "18e", 0.4921, 0, 0.25]], "relaxed_in": "r²SCAN", "starting_structure": "a calculated one from the Open Quantum Materials Database"}, "ground_state": {"method": "r²SCAN", "program": "dft", "energy_above_hull_meV_per_atom": 0, "magnetic_order": "none"}, "notes_on_the_results": {"notes": ["The bands have a gap of 3.71 eV, against a gap of 3.74 eV without spin–orbit coupling.", "Within 0.3 eV of their bottom, the conduction bands have minima at Γ (one valley, shared by 2 bands) and at Γ (one valley, 0.08 eV higher).", "The highest power factor is sought among the dopings of 10¹⁷ to 10²¹ per cm³ that give the coefficient the carriers' own sign, and leave the Fermi level within 0.5 eV of the gap. At 600 and 900 K it is still rising at one of those limits. At 300 and 600 K its coefficient is under 100 μV/K in size, so the carriers' own conduction of heat would leave a poor thermoelectric.", "The remaining notes are on the crystal's structure and ground state.", "The crystal's structure is within 0.1 Å of space group Pm-3m."]}, "run_times": {"this_property": ["r²SCAN+SOC single point with band energies, 3 runs (10 atoms, 4×4×4 k-mesh): from 10 s (bands at 43 k-points) to 25 s (bands at 128 k-points) on 16 vCPUs (Intel Xeon), summing to 48 s.", "BoltzTraP2, band interpolation and Boltzmann transport (10 atoms, 12 bands, 191 irreducible k-points): 5 s on 4 vCPUs (AMD EPYC).", "BoltzTraP2, band interpolation and search for valleys (10 atoms, 12 bands, 191 irreducible k-points): 3 s on 4 vCPUs (AMD EPYC).", "Together these used 13 vCPU-minutes."]}}